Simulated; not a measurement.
{"formula": "Mg3HgSe4", "space_group": "Pmn2_1", "property": "dielectric response", "method": {"name": "r²SCAN perturbation theory for the field, and r²SCAN+rVV10 finite displacements for the vibrations, at 0 K", "program": "dft", "known_error": "In our tests against measurements, in r²SCAN, electronic permittivities of main-group and closed-shell compounds were typically 4% too high (65 crystals), and static ones under 20 were 4% off (85, mostly measured at room temperature)."}, "notes": ["The indices and the reflectance, at normal incidence, hold well below the gap and above the vibrations, and the polarisability is by Clausius and Mossotti's relation. A single permittivity is a mean over directions, and the single index and the reflectance follow from the mean electronic permittivity. The principal indices are listed lowest first, and the birefringence is their spread.", "Tensors have x along a and y in the plane of a and b, and a Born tensor is that of the atom at its site's listed position, with a row for each direction of the field. An element's sites are numbered in the structure's order.", "The listed frequencies are harmonic, at Γ and transverse, with each degenerate set given once. Stability away from Γ wasn't calculated.", "The static permittivity is for a cell that keeps its shape, so it leaves out any part from a piezoelectric strain.", "The values leave out spin–orbit coupling.", "The remaining notes are on the crystal's structure and ground state.", "The gap in r²SCAN+rVV10 is typically 20 to 30% too narrow, by our tests."], "structure": {"cell": {"a": 8.466, "b": 7.33, "c": 6.896}, "sites": [["Mg", "2a", 0, 0.1674, 0], ["Mg", "4b", 0.2496, 0.3337, 0.4996], ["Hg", "2a", 0, 0.833, 0.5028], ["Se", "2a", 0, 0.1767, 0.372], ["Se", "2a", 0, 0.8342, 0.8905], ["Se", "4b", 0.2425, 0.3378, 0.8718]], "relaxed_in": "r²SCAN+rVV10", "starting_structure": "a calculated one from the Alexandria database"}, "values": {"static_permittivity": 8.83, "electronic_permittivity": 5.17, "ionic_permittivity": 3.66, "refractive_index": 2.27, "principal_refractive_indices": [2.254, 2.281, 2.285], "birefringence": 0.032, "reflectance_below_the_gap": 0.151, "electronic_polarisability_Å3_per_formula_unit": 29.7, "static_permittivity_tensor": [[8.73, 0, 0], [0, 8.52, 0], [0, 0, 9.23]], "electronic_permittivity_tensor": [[5.2, 0, 0], [0, 5.08, 0], [0, 0, 5.22]], "born_charges_e": [{"site": "Mg1", "mean": 1.92, "tensor": [[2.06, 0, 0], [0, 1.73, -0.2], [0, 0.34, 1.96]]}, {"site": "Mg2", "mean": 1.94, "tensor": [[1.82, -0.16, 0.28], [0.33, 2.02, -0.08], [-0.3, 0.18, 1.98]]}, {"site": "Hg", "mean": 2.43, "tensor": [[2.46, 0, 0], [0, 2.31, -0.03], [0, -0.02, 2.51]]}, {"site": "Se1", "mean": -2.03, "tensor": [[-1.87, 0, 0], [0, -2.13, 0.11], [0, 0.01, -2.08]]}, {"site": "Se2", "mean": -2.01, "tensor": [[-1.9, 0, 0], [0, -1.91, 0], [0, 0.01, -2.22]]}, {"site": "Se3", "mean": -2.09, "tensor": [[-2.19, 0.18, -0.09], [-0.05, -2.02, 0.06], [-0.06, 0, -2.07]]}], "infrared_active_frequencies_cm-1": [32, 39, 46, 53, 56, 65, 81, 81, 98, 101, 130, 137, 147, 151, 155, 156, 161, 163, 165, 169, 172, 271, 274, 274, 275, 276, 278, 280, 283, 284, 284, 288, 292, 292, 308], "permittivity_that_each_adds": [0.0, 0.0, 0.28, 0.42, 0.32, 0.01, 0.01, 0.0, 0.03, 0.0, 0.01, 0.02, 0.28, 0.01, 0.0, 0.19, 0.02, 0.0, 0.21, 0.03, 0.0, 0.03, 0.01, 0.07, 0.0, 0.48, 0.1, 0.05, 0.49, 0.0, 0.38, 0.14, 0.01, 0.05, 0.0], "other_optical_frequencies_cm-1": [29, 52, 76, 93, 130, 153, 273, 275, 281, 284], "highest_polar_longitudinal_frequency_cm-1": 333}, "ground_state": {"method": "r²SCAN+rVV10", "program": "dft", "energy_above_hull_meV_per_atom": 30, "magnetic_order": "none"}, "notes_on_the_results": {"notes": ["Of the 3.66 that the ions add to the mean permittivity, 0.49 comes from the vibration at 283 cm⁻¹ (kinetic energy 77% Mg and 23% Se), 0.48 from that at 276 cm⁻¹ (77% Mg and 23% Se) and 0.42 from that at 53 cm⁻¹ (50% Hg, 38% Se and 12% Mg). The lowest vibration that adds 0.1 or more is at 46 cm⁻¹ (44% Hg, 42% Se and 13% Mg), and adds 0.28. The polar vibrations' mean frequency, weighted by what each adds and taken over inverse squares, is 90 cm⁻¹.", "The lowest optical vibration's kinetic energy is 72% Hg and 25% Se, and the highest one's 92% Mg."]}, "run_times": {"this_property": ["r²SCAN+rVV10 finite-difference Γ-point phonons with their ground state (16 atoms, 36 k-points): 2.5 min on 16 vCPUs (AMD EPYC).", "r²SCAN DFPT permittivity and Born charges with their ground state (16 atoms, 36 k-points, further k-points of its own for the field's response): 64 s on 16 vCPUs (AMD EPYC).", "Together these used 58 vCPU-minutes."]}}